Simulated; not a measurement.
{"formula": "Ba2MnN3", "space_group": "Cmce", "property": "magnetic ordering temperature, exchange couplings and magnons", "method": {"name": "r²SCAN linear response, with a classical Monte Carlo", "program": "The DFT code and UppASD 6.0.2", "known_error": "On insulators it came within a fifth of the measured ordering temperature for 10 of 16 in our first test, but within a quarter for only 3 of 11 in a second, where it gave 0.5 to 5 times the measured one."}, "notes": ["The spins are turned slightly, with all the electrons free to relax, and the energy is mapped on E = −Σ J e·e over pairs of unit vectors, so a positive J favours parallel spins.", "The magnons are from linear spin-wave theory without anisotropy.", "The response is on a k-mesh of 108 points, with 252 empty bands and a smearing of 0.05 eV.", "The Curie–Weiss temperature is much rougher than an ordering temperature, and can have the wrong sign where couplings compete.", "A coupling's neighbours are the number of such pairs that an atom of its first site has, on average.", "With the same couplings, quantum spins S would have mean-field and Curie–Weiss temperatures (S + 1)/S times as large as these classical ones.", "For Cr, Mn, Fe and Ni, r²SCAN's couplings are about 1.1 to 1.7 times too strong (judging by Alaei et al., arXiv:2504.15764). Classical spins order too low, which partly hides that in the temperature.", "The remaining notes are on the crystal's structure and ground state.", "r²SCAN can choose the wrong magnetic order, or give one to a crystal that really has none."], "caution": "Some of these results are doubtful; see the notes after them.", "values": {"neel_temperature_K": 57, "mean_field_temperature_K": 194, "curie_weiss_temperature_K": -229, "model_keeps_the_order": true, "magnon_bandwidth_meV": 53, "fastest_magnon_speed_km_per_s": 23, "slowest_magnon_speed_km_per_s": 7.8, "mean_spins_with_what_they_induce_μB": {"Mn": 1.66}, "chief_couplings": [{"pair": "Mn–Mn", "distance_Å": 3.56, "neighbours": 2, "spins": "opposed", "J_meV": -26.2}, {"pair": "Mn–Mn", "distance_Å": 5.2, "neighbours": 2, "spins": "opposed", "J_meV": -0.9}, {"pair": "Mn–Mn", "distance_Å": 5.77, "neighbours": 2, "spins": "parallel", "J_meV": -3.0}, {"pair": "Mn–Mn", "distance_Å": 7.08, "neighbours": 1, "spins": "opposed", "J_meV": -0.6}]}, "structure": {"cell": {"a": 5.773, "b": 11.524, "c": 12.835}, "sites": [["Ba", "8f", 0, 0.0592, 0.1442], ["Ba", "8f", 0, 0.141, 0.5793], ["Mn", "8f", 0, 0.2433, 0.3314], ["N", "8e", 0.25, 0.2718, 0.25], ["N", "8f", 0, 0.0963, 0.3649], ["N", "8f", 0, 0.1684, 0.9408]], "relaxed_in": "r²SCAN", "starting_structure": "a calculated one from the Alexandria database"}, "ground_state": {"method": "r²SCAN", "program": "dft", "energy_above_hull_meV_per_atom": 0, "magnetic_order": "antiferromagnetic"}, "notes_on_the_results": {"notes": ["In this calculation it is an insulator, with a gap of 0.31 eV. That is judged on a k-mesh, between whose points so narrow a gap may close.", "All of one atom's couplings add up to: Mn +50.1 meV. In such a sum each counts as positive where it favours this order. The model fades them out between 7 and 14 Å, and each sum is of the faded ones, though the chief couplings are given whole. In the model, parallel spins lie 55 meV per spin above this order, with the structure held.", "In the model this order is stable against every small turn, so no spiral, canting or other order lies lower.", "The remaining notes are on the crystal's structure and ground state.", "Without a U, the gap in r²SCAN of a compound with moments on an open d shell can be several times too narrow."]}, "run_times": {"this_property": ["r²SCAN single point (24 atoms, 48 k-points, spin-polarised, light settings): 10 s on 16 vCPUs (AMD EPYC).", "r²SCAN single point with exchange couplings (24 atoms, 108 k-points, spin-polarised): 23 min on 16 vCPUs (AMD EPYC).", "UppASD, classical Heisenberg Monte Carlo temperature scan with the model's ground state and spin waves (4 spins and 212 couplings per cell, supercells of some thousands of spins): 29 s on 16 vCPUs (AMD EPYC).", "Together these used 6.3 vCPU-hours."]}}